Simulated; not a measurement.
{"series": "Ions by the loss of OMe from BH₃₋ₙ(OMe)ₙ, in the gas", "what_changes": "the number of H ligands that OMe replaces, n", "about": "These values are gathered from the members' own records, and the series may have further members that aren't given here. A pair of members is compared in the methods that have both. The methods disagree on it if two put it in opposite orders, each by more than any stated margin, and it's otherwise too close to tell if one is within that margin. Signs are counted likewise. A percentage is null where the mean size is within the margin. Agreement between methods doesn't show that they're right.", "quantities": [{"quantity": "the threshold at 0 K of dissociative attachment, with the electron on what is lost, in eV", "methods_and_checks": ["A threshold is the least energy that an electron has to bring for the parts at rest, with no barrier or resonance calculated, and a negative one means that the step gives out energy. Single points in PySCF, in a triple-zeta basis with diffuse functions (quadruple zeta for CCSD(T)), on ωB97X-D3(BJ) structures, with a shared spin–orbit shift and, unless the value is vertical, zero-point energy. A member may never have been made. Each ion has the lowest form that any start reached. Other isomers weren't searched for, and may lie lower. Thresholds of attachment aren't checked against measurements."], "members": [{"member": "e⁻ + BH2(OMe) → BH2 + OCH3⁻", "ωB97M-V": 4.55, "PBE0-D3(BJ)": 4.42, "r²SCAN-D4": 4.29, "B2GP-PLYP-D3(BJ)": 4.46, "CCSD(T)": 4.49}, {"member": "e⁻ + BH(OMe)2 → BH(OMe) + OCH3⁻", "ωB97M-V": 4.36, "PBE0-D3(BJ)": 4.2, "r²SCAN-D4": 4.09, "B2GP-PLYP-D3(BJ)": 4.28, "CCSD(T)": 4.31}, {"member": "e⁻ + B(OMe)3 → B(OMe)2 + OCH3⁻", "ωB97M-V": 4.33, "PBE0-D3(BJ)": 4.11, "r²SCAN-D4": 4.01, "B2GP-PLYP-D3(BJ)": 4.22, "CCSD(T)": 4.29}], "agreement": {"margin": 0.05, "all methods": {"on_each_member's_sign": {"agree": 3, "disagree": 0}, "on_each_pair's_order": {"agree": 2, "disagree": 0, "too_close_to_tell": 1}}, "PBE0-D3(BJ) against ωB97M-V": {"on_each_member's_sign": {"agree": 3, "disagree": 0}, "on_each_pair's_order": {"agree": 2, "disagree": 0, "too_close_to_tell": 1}, "mean_difference": -0.17, "mean_absolute_difference_as_percent_of_the_mean_size": 3.9, "mean_absolute_difference_in_changes_between_members_as_percent_of_their_mean_size": 40.9}, "r²SCAN-D4 against ωB97M-V": {"on_each_member's_sign": {"agree": 3, "disagree": 0}, "on_each_pair's_order": {"agree": 2, "disagree": 0, "too_close_to_tell": 1}, "mean_difference": -0.283, "mean_absolute_difference_as_percent_of_the_mean_size": 6.4, "mean_absolute_difference_in_changes_between_members_as_percent_of_their_mean_size": 27.3}, "B2GP-PLYP-D3(BJ) against ωB97M-V": {"on_each_member's_sign": {"agree": 3, "disagree": 0}, "on_each_pair's_order": {"agree": 2, "disagree": 0, "too_close_to_tell": 1}, "mean_difference": -0.0933, "mean_absolute_difference_as_percent_of_the_mean_size": 2.1, "mean_absolute_difference_in_changes_between_members_as_percent_of_their_mean_size": 13.6}, "CCSD(T) against ωB97M-V": {"on_each_member's_sign": {"agree": 3, "disagree": 0}, "on_each_pair's_order": {"agree": 2, "disagree": 0, "too_close_to_tell": 1}, "mean_difference": -0.05, "mean_absolute_difference_as_percent_of_the_mean_size": 1.1, "mean_absolute_difference_in_changes_between_members_as_percent_of_their_mean_size": 9.1}}}, {"quantity": "the threshold at 0 K of dissociative ionisation, in eV", "methods_and_checks": ["A threshold is the least energy that an electron has to bring for the parts at rest, with no barrier or resonance calculated, and a negative one means that the step gives out energy. Single points in PySCF, in a triple-zeta basis with diffuse functions (quadruple zeta for CCSD(T)), on ωB97X-D3(BJ) structures, with a shared spin–orbit shift and, unless the value is vertical, zero-point energy. A member may never have been made. Each ion has the lowest form that any start reached. Other isomers weren't searched for, and may lie lower. The check that follows covers only the members that are marked as within it. On 16 measured thresholds of dissociative ionisation (of halomethanes, three hydrides and three carbonyls), ωB97M-V is off by a mean of 0.25 eV (2.1%), which passes the limit of 3% that was set beforehand, as do its trends."], "members": [{"member": "e⁻ + BH2(OMe) → BH2⁺ + OCH3 + 2 e⁻", "ωB97M-V": 14.17, "PBE0-D3(BJ)": 14.22, "r²SCAN-D4": 14.22, "B2GP-PLYP-D3(BJ)": 14.16, "CCSD(T)": 14.24}, {"member": "e⁻ + BH(OMe)2 → BH(OMe)⁺ + OCH3 + 2 e⁻", "ωB97M-V": 12.04, "PBE0-D3(BJ)": 12.05, "r²SCAN-D4": 12.01, "B2GP-PLYP-D3(BJ)": 12.05, "CCSD(T)": 12.18}, {"member": "e⁻ + B(OMe)3 → B(OMe)2⁺ + OCH3 + 2 e⁻", "ωB97M-V": 11.66, "PBE0-D3(BJ)": 11.6, "r²SCAN-D4": 11.59, "B2GP-PLYP-D3(BJ)": 11.65, "CCSD(T)": 11.86}], "agreement": {"margin": 0.05, "all methods": {"on_each_member's_sign": {"agree": 3, "disagree": 0}, "on_each_pair's_order": {"agree": 3, "disagree": 0}}, "PBE0-D3(BJ) against ωB97M-V": {"on_each_member's_sign": {"agree": 3, "disagree": 0}, "on_each_pair's_order": {"agree": 3, "disagree": 0}, "mean_difference": 0.0, "mean_absolute_difference_as_percent_of_the_mean_size": 0.3, "mean_absolute_difference_in_changes_between_members_as_percent_of_their_mean_size": 4.4}, "r²SCAN-D4 against ωB97M-V": {"on_each_member's_sign": {"agree": 3, "disagree": 0}, "on_each_pair's_order": {"agree": 3, "disagree": 0}, "mean_difference": -0.0167, "mean_absolute_difference_as_percent_of_the_mean_size": 0.4, "mean_absolute_difference_in_changes_between_members_as_percent_of_their_mean_size": 4.8}, "B2GP-PLYP-D3(BJ) against ωB97M-V": {"on_each_member's_sign": {"agree": 3, "disagree": 0}, "on_each_pair's_order": {"agree": 3, "disagree": 0}, "mean_difference": -0.00333, "mean_absolute_difference_as_percent_of_the_mean_size": 0.1, "mean_absolute_difference_in_changes_between_members_as_percent_of_their_mean_size": 0.8}, "CCSD(T) against ωB97M-V": {"on_each_member's_sign": {"agree": 3, "disagree": 0}, "on_each_pair's_order": {"agree": 3, "disagree": 0}, "mean_difference": 0.137, "mean_absolute_difference_as_percent_of_the_mean_size": 1.1, "mean_absolute_difference_in_changes_between_members_as_percent_of_their_mean_size": 5.2}}}, {"quantity": "the threshold at 0 K of dissociative attachment, with the electron on what remains, in eV", "methods_and_checks": ["A threshold is the least energy that an electron has to bring for the parts at rest, with no barrier or resonance calculated, and a negative one means that the step gives out energy. Single points in PySCF, in a triple-zeta basis with diffuse functions (quadruple zeta for CCSD(T)), on ωB97X-D3(BJ) structures, with a shared spin–orbit shift and, unless the value is vertical, zero-point energy. A member may never have been made. Each ion has the lowest form that any start reached. Other isomers weren't searched for, and may lie lower. Thresholds of attachment aren't checked against measurements."], "members": [{"member": "e⁻ + BH2(OMe) → BH2⁻ + OCH3", "note": "The singlet of BH2⁻ lies too close to its triplet to be sure of its spin.", "ωB97M-V": 5.74, "PBE0-D3(BJ)": 5.39, "r²SCAN-D4": 5.19, "B2GP-PLYP-D3(BJ)": 5.81, "CCSD(T)": 5.77}, {"member": "e⁻ + BH(OMe)2 → BH(OMe)⁻ + OCH3", "PBE0-D3(BJ)": 5.59}, {"member": "e⁻ + B(OMe)3 → B(OMe)2⁻ + OCH3", "ωB97M-V": 5.25, "PBE0-D3(BJ)": 5.17, "r²SCAN-D4": 5.13, "B2GP-PLYP-D3(BJ)": 5.38, "CCSD(T)": 5.31}]}]}